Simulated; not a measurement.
{"molecule": "Hf(SiMe3)Cl3", "what": "How trichloro(trimethylsilyl)hafnium ionises, takes up an electron and breaks into ions, in the gas", "formula": "C3H9Cl3HfSi", "ligands": {"SiMe3": "trimethylsilyl"}, "about": "Each species is calculated as one molecule in vacuum, in its lowest form found. Molecules are chosen to fill series, and some have never been made.", "series": ["The ions of M(SiMe3)Cl3, in the gas", "The ions of HfCl3X, in the gas", "Ions by the loss of SiMe3 from M(SiMe3)Cl3, in the gas", "Ions by the loss of X from HfCl3X, in the gas", "Ions by the loss of Cl from M(SiMe3)Cl3, in the gas", "Ions by the loss of Cl from HfCl3X, in the gas"], "method": {"program": "PySCF 2.15.1, with density fitting. Our own code converges most of its orbitals, by direct minimisation, moves the atoms, and does some of its sums in a faster order.", "structures": "Relaxed in ωB97X-D3(BJ) and def2-TZVP (def2-SVP on C and H past 12 atoms), with core potentials beyond Kr, and with diffuse s and p functions for an anion. Differences of its forces gave the harmonic vibrations. Hirshfeld's charges and spins rest on spherical, spin-restricted Hartree–Fock atoms in their ground configurations, with fractional fillings.", "search": "A neutral's shapes, conformers and spins were searched with the learned potential OrbMol-v2, and then with DFT. Each ion was relaxed in its likely spins, first in def2-SVP, from the neutral's structure, from forms that the potential proposed and, with up to 8 atoms, from stretched and bent ones. It's the lowest form that any start reached, even if its bonds changed. Other isomers weren't searched for, and may lie lower.", "energies": "Differences of single points on those structures, with all electrons and scalar relativity (X2C), in x2c-TZVPPall with diffuse s, p and d functions (on H, x2c-TZVPall with a diffuse s). Each electronic state is the lowest found in ωB97X-D3(BJ), and the other methods start from it. Open shells are unrestricted, and so is a singlet where that was found to lower it. The main method is ωB97M-V, whose VV10 term is added after convergence, and B2GP-PLYP is a double hybrid. Each species has the spin that is lowest in ωB97M-V, unless all three other functionals put another lower. PBE0, and r²SCAN more so, tend to spread a hole or an extra electron too widely, which makes such ions too stable. An anion counts only if it holds its electron, in ωB97M-V and at its own structure, since the energy of one that doesn't depends on the basis.", "shared_terms": "Every method's value includes the same spin–orbit shift, from two-component X2C with Boettger's screening, in a split-valence basis, with 30% exact and 70% non-collinear Slater exchange, whose spin part is scaled where a transition metal's spin would otherwise change. In tests that scaling itself lowered a state by up to 0.14 eV (2% of an ionisation energy), and which states had it isn't recorded. The shift can also miss much of a degenerate level's lowering, which matters most in small radicals of heavy metals. Adiabatic values and thresholds are for 0 K, with the same unscaled zero-point energies. Vertical ones have none. An affinity is positive where the anion lies below the neutral.", "neutrals_whose_search_was_refined_in_PBE0-D3(BJ)_in_dft": ["Hf(SiMe3)Cl3", "HfCl3", "SiMe3"]}, "checks_against_measurements": ["On 24 measured vertical ionisation energies of transition metals' compounds (d⁰ and d¹⁰ halides and oxides, metallocenes and two carbonyls), ωB97M-V is off by a mean of 0.22 eV (2.3%), which passes the limit of 5% that was set beforehand, as do its trends. It had no case like this one, so this counts as unchecked.", "On 23 measured adiabatic ionisation energies of transition metals' compounds (small oxides, carbonyls, Cp compounds and three monofluorides), ωB97M-V is off by a mean of 0.22 eV (2.9%), which passes the limit of 5% that was set beforehand, as do its trends. It had no case like this one, so this counts as unchecked.", "On 36 measured adiabatic electron affinities of transition metals' compounds (mostly oxides and carbonyls, with only two halides), ωB97M-V is off by a mean of 0.20 eV (9.8%), which passes the limit of 12% that was set beforehand, as do its trends. It had no case like this one, so this counts as unchecked.", "On 14 measured vertical detachment energies (two thirds of them of metal halides' closed-shell anions), ωB97M-V is off by a mean of 0.13 eV (2.7%), but that is too few to judge. It gave no value for 1 more. Its mean signed error is -2.0%, and its largest is 0.22 eV. Its differences between related molecules are 17% off, and 5 of the 5 that are clearly not zero have the right sign. The other methods' mean errors are PBE0-D3(BJ) 11.1% on 14, r²SCAN-D4 15.0% on 14, B2GP-PLYP-D3(BJ) 5.4% on 14, CCSD(T) 1.2% on 14.", "On 16 measured thresholds of dissociative ionisation (of halomethanes, three hydrides and three carbonyls), ωB97M-V is off by a mean of 0.25 eV (2.1%), which passes the limit of 3% that was set beforehand, as do its trends. It had no case like this one, so this counts as unchecked.", "Vertical affinities and the other thresholds have no check of their own."], "check_of_the_search": "120 of these molecules, of up to 25 atoms, were drawn at random and calculated again from other starts, with twice the search. Of 63 main-group ones, 59 kept their ionisation energies and adiabatic affinity within 0.05 eV (about 0.5% of an ionisation energy), and in 1 a value changed by over 0.2 eV or only one search found the ion. Of 57 with a transition metal, 54 kept their ionisation energies and adiabatic affinity within 0.05 eV (about 0.5% of an ionisation energy), and in none a value changed by over 0.2 eV or only one search found the ion.", "check_in_a_second_code": "Psi4 1.11 repeated ωB97M-V's single points for 56 small molecules drawn at random, from its own first guess and with no search for the electronic state. Of 99 adiabatic ionisation energies and affinities, 88 agree within 0.02 eV (about 0.2% of an ionisation energy, or 1% of an affinity), and 9 differ by over 0.1 eV. In 8 of those Psi4's total energies are the higher, as they would be if it stopped in a higher state. The median difference is 0.3 meV. ", "doubts": ["Some of these results are doubtful; see the notes after them."], "ionisation": {"vertical_ionisation_energy": {"eV": {"ωB97M-V": 8.68, "PBE0-D3(BJ)": 8.47, "r²SCAN-D4": 8.34, "B2GP-PLYP-D3(BJ)": 8.58}, "agreement": "They agree on its sign, and span 0.34 eV (4% of ωB97M-V's).", "of_which_eV": {"spin–orbit": 0.0}}, "adiabatic_ionisation_energy": {"eV": {"ωB97M-V": 7.98, "PBE0-D3(BJ)": 7.78, "r²SCAN-D4": 7.7, "B2GP-PLYP-D3(BJ)": 7.91}, "agreement": "They agree on its sign, and span 0.28 eV (4% of ωB97M-V's).", "of_which_eV": {"zero-point": -0.02, "spin–orbit": -0.01}}, "the_ion's_relaxation_from_the_neutral's_structure_in_ωB97M-V_eV": -0.67, "the_orbital_that_is_emptied_in_ωB97M-V": {"percent_on": {"Si 3p": 37, "Hf 5d": 25, "C 2p": 11, "Hf 6s": 9, "H 1s": 7, "beyond the free atoms' filled and partly filled shells": 6}, "rms_radius_Å": 1.9, "without_that_electron_it_is_a": "doublet"}}, "attachment": {"vertical_electron_affinity": {"eV": {"ωB97M-V": 0.76, "PBE0-D3(BJ)": 0.75, "r²SCAN-D4": 0.72, "B2GP-PLYP-D3(BJ)": 0.62}, "agreement": "They agree on its sign, and span 0.14 eV (18% of ωB97M-V's).", "of_which_eV": {"spin–orbit": 0.08}}, "adiabatic_electron_affinity": {"eV": {"ωB97M-V": 1.15, "PBE0-D3(BJ)": 1.09, "r²SCAN-D4": 1.11, "B2GP-PLYP-D3(BJ)": 1.02}, "agreement": "They agree on its sign, and span 0.13 eV (11% of ωB97M-V's).", "of_which_eV": {"zero-point": 0.04, "spin–orbit": -0.01}}, "anion's_vertical_detachment_energy": {"eV": {"ωB97M-V": 1.86, "PBE0-D3(BJ)": 1.82, "r²SCAN-D4": 1.83, "B2GP-PLYP-D3(BJ)": 1.74}, "agreement": "They agree on its sign, and span 0.12 eV (6% of ωB97M-V's).", "of_which_eV": {"spin–orbit": 0.02}}, "the_ion's_relaxation_from_the_neutral's_structure_in_ωB97M-V_eV": -0.44, "the_extra_electron's_orbital_in_the_relaxed_anion_in_ωB97M-V": {"percent_on": {"Hf 5d": 70, "Hf 6s": 9, "Cl 3p": 8, "beyond the free atoms' filled and partly filled shells": 10}, "rms_radius_Å": 1.8, "without_that_electron_it_is_a": "singlet"}}, "breaking": {"a_threshold_is": "The least energy that an electron has to bring, for two parts at rest in their lowest forms. An ion can appear later than that, since no barrier or rate of breaking is calculated, and attachment happens only at the molecule's resonances, which aren't calculated either. A negative threshold means that the step gives out energy. To break a bond into neutrals or an ion pair, an electron usually has to excite the molecule first, which can take several eV more than the energy given. Only the breaks that are listed were calculated, and another, such as one within a ligand or the loss of H2 or HX, may need less.", "breaks": [{"parts": [{"species": "HfCl3", "name": "hafnium trichloride", "spins": {"HfCl3": "doublet", "HfCl3⁺": "singlet", "HfCl3⁻": "singlet"}, "in_ωB97M-V_eV": {"adiabatic ionisation energy": 7.78, "adiabatic electron affinity": 1.34}}, {"species": "SiMe3", "name": "trimethylsilyl radical", "spins": {"SiMe3": "doublet", "SiMe3⁺": "singlet", "SiMe3⁻": "singlet"}, "in_ωB97M-V_eV": {"adiabatic ionisation energy": 6.05, "adiabatic electron affinity": 0.92}}], "thresholds": [{"bond dissociation energy at 0 K": "Hf(SiMe3)Cl3 → HfCl3 + SiMe3", "eV": {"ωB97M-V": 2.75, "PBE0-D3(BJ)": 2.65, "r²SCAN-D4": 2.53, "B2GP-PLYP-D3(BJ)": 2.8}, "agreement": "They agree on its sign, and span 0.27 eV (10% of ωB97M-V's).", "of_which_eV": {"zero-point": -0.05, "spin–orbit": 0.03}}, {"dissociative ionisation": "e⁻ + Hf(SiMe3)Cl3 → HfCl3⁺ + SiMe3 + 2 e⁻", "eV": {"ωB97M-V": 10.53, "PBE0-D3(BJ)": 10.4, "r²SCAN-D4": 10.3, "B2GP-PLYP-D3(BJ)": 10.55}, "agreement": "They agree on its sign, and span 0.25 eV (2% of ωB97M-V's).", "of_which_eV": {"zero-point": -0.03, "spin–orbit": 0.01}, "dissociation_energy_of_Hf(SiMe3)Cl3⁺_into_these_in_ωB97M-V_eV": 2.55}, {"dissociative ionisation": "e⁻ + Hf(SiMe3)Cl3 → HfCl3 + SiMe3⁺ + 2 e⁻", "eV": {"ωB97M-V": 8.8, "PBE0-D3(BJ)": 8.89, "r²SCAN-D4": 8.82, "B2GP-PLYP-D3(BJ)": 8.96}, "agreement": "They agree on its sign, and span 0.16 eV (2% of ωB97M-V's).", "of_which_eV": {"zero-point": -0.07, "spin–orbit": 0.03}, "dissociation_energy_of_Hf(SiMe3)Cl3⁺_into_these_in_ωB97M-V_eV": 0.82}, {"dissociative attachment": "e⁻ + Hf(SiMe3)Cl3 → HfCl3⁻ + SiMe3", "eV": {"ωB97M-V": 1.41, "PBE0-D3(BJ)": 1.46, "r²SCAN-D4": 1.42, "B2GP-PLYP-D3(BJ)": 1.47}, "agreement": "They agree on its sign, and span 0.06 eV (4% of ωB97M-V's).", "of_which_eV": {"zero-point": -0.06, "spin–orbit": 0.01}, "dissociation_energy_of_Hf(SiMe3)Cl3⁻_into_these_in_ωB97M-V_eV": 2.57}, {"dissociative attachment": "e⁻ + Hf(SiMe3)Cl3 → HfCl3 + SiMe3⁻", "eV": {"ωB97M-V": 1.83, "PBE0-D3(BJ)": 1.94, "r²SCAN-D4": 1.84, "B2GP-PLYP-D3(BJ)": 2.03}, "agreement": "They agree on its sign, and span 0.20 eV (11% of ωB97M-V's).", "of_which_eV": {"zero-point": -0.11, "spin–orbit": 0.03}, "dissociation_energy_of_Hf(SiMe3)Cl3⁻_into_these_in_ωB97M-V_eV": 2.98}, {"ion pair": "e⁻ + Hf(SiMe3)Cl3 → HfCl3⁻ + SiMe3⁺ + e⁻", "eV": {"ωB97M-V": 7.46, "PBE0-D3(BJ)": 7.69, "r²SCAN-D4": 7.72, "B2GP-PLYP-D3(BJ)": 7.63}, "agreement": "They agree on its sign, and span 0.26 eV (3% of ωB97M-V's).", "of_which_eV": {"zero-point": -0.08, "spin–orbit": 0.01}}]}, {"parts": [{"species": "Hf(SiMe3)Cl2", "name": "dichloro(trimethylsilyl)hafnium", "spins": {"Hf(SiMe3)Cl2": "doublet", "Hf(SiMe3)Cl2⁺": "singlet", "Hf(SiMe3)Cl2⁻": "triplet"}, "in_ωB97M-V_eV": {"adiabatic ionisation energy, to Hf(SiMe3)Cl2⁺ (rearranged)": 6.07, "adiabatic electron affinity": 1.15}, "notes": ["Hf(SiMe3)Cl2⁺ has 1 new Hf–C contact at a bonding distance (2.27 Å).", "In the search's def2-SVP, the lowest form with the neutral's bonds is a singlet 0.7 eV higher, which may not be a minimum."]}, {"species": "Cl", "name": "chlorine atom", "spins": {"Cl": "doublet", "Cl⁺": "triplet", "Cl⁻": "singlet"}, "in_ωB97M-V_eV": {"adiabatic ionisation energy": 12.99, "adiabatic electron affinity": 3.59}}], "thresholds": [{"bond dissociation energy at 0 K": "Hf(SiMe3)Cl3 → Hf(SiMe3)Cl2 + Cl", "eV": {"ωB97M-V": 5.54, "PBE0-D3(BJ)": 5.49, "r²SCAN-D4": 5.57, "B2GP-PLYP-D3(BJ)": 5.58}, "agreement": "They agree on its sign, and span 0.09 eV (2% of ωB97M-V's).", "of_which_eV": {"zero-point": -0.05, "spin–orbit": -0.03}}, {"dissociative ionisation": "e⁻ + Hf(SiMe3)Cl3 → Hf(SiMe3)Cl2⁺ (rearranged) + Cl + 2 e⁻", "eV": {"ωB97M-V": 11.6, "PBE0-D3(BJ)": 11.55, "r²SCAN-D4": 11.59, "B2GP-PLYP-D3(BJ)": 11.62}, "agreement": "They agree on its sign, and span 0.07 eV (1% of ωB97M-V's).", "of_which_eV": {"zero-point": -0.06, "spin–orbit": -0.07}, "dissociation_energy_of_Hf(SiMe3)Cl3⁺_into_these_in_ωB97M-V_eV": 3.62}, {"dissociative ionisation": "e⁻ + Hf(SiMe3)Cl3 → Hf(SiMe3)Cl2 + Cl⁺ + 2 e⁻", "eV": {"ωB97M-V": 18.52, "PBE0-D3(BJ)": 18.47, "r²SCAN-D4": 18.59, "B2GP-PLYP-D3(BJ)": 18.46}, "agreement": "They agree on its sign, and span 0.13 eV (1% of ωB97M-V's).", "of_which_eV": {"zero-point": -0.05, "spin–orbit": -0.01}, "dissociation_energy_of_Hf(SiMe3)Cl3⁺_into_these_in_ωB97M-V_eV": 10.54}, {"dissociative attachment": "e⁻ + Hf(SiMe3)Cl3 → Hf(SiMe3)Cl2⁻ + Cl", "eV": {"ωB97M-V": 4.39, "PBE0-D3(BJ)": 4.31, "r²SCAN-D4": 4.36, "B2GP-PLYP-D3(BJ)": 4.49}, "agreement": "They agree on its sign, and span 0.18 eV (4% of ωB97M-V's).", "of_which_eV": {"zero-point": -0.09, "spin–orbit": -0.02}, "dissociation_energy_of_Hf(SiMe3)Cl3⁻_into_these_in_ωB97M-V_eV": 5.54}, {"dissociative attachment": "e⁻ + Hf(SiMe3)Cl3 → Hf(SiMe3)Cl2 + Cl⁻", "eV": {"ωB97M-V": 1.95, "PBE0-D3(BJ)": 1.97, "r²SCAN-D4": 1.99, "B2GP-PLYP-D3(BJ)": 2.07}, "agreement": "They agree on its sign, and span 0.12 eV (6% of ωB97M-V's).", "of_which_eV": {"zero-point": -0.05, "spin–orbit": 0.01}, "dissociation_energy_of_Hf(SiMe3)Cl3⁻_into_these_in_ωB97M-V_eV": 3.1}, {"ion pair": "e⁻ + Hf(SiMe3)Cl3 → Hf(SiMe3)Cl2⁺ (rearranged) + Cl⁻ + e⁻", "eV": {"ωB97M-V": 8.02, "PBE0-D3(BJ)": 8.03, "r²SCAN-D4": 8.02, "B2GP-PLYP-D3(BJ)": 8.11}, "agreement": "They agree on its sign, and span 0.09 eV (1% of ωB97M-V's).", "of_which_eV": {"zero-point": -0.06, "spin–orbit": -0.03}}]}], "notes": ["In ωB97M-V the lowest dissociative ionisation here is e⁻ + Hf(SiMe3)Cl3 → HfCl3 + SiMe3⁺ + 2 e⁻, at 8.80 eV. It's the lowest in the other methods too.", "In ωB97M-V the lowest dissociative attachment here is e⁻ + Hf(SiMe3)Cl3 → HfCl3⁻ + SiMe3, at 1.41 eV. It's the lowest in the other methods too."]}, "structures": [{"species": "Hf(SiMe3)Cl3", "spin": "singlet", "in_ωB97X-D3(BJ)": {"parts": [{"part": "Hf", "count": 1, "Hirshfeld_charge_e": 0.57}, {"part": "SiMe3", "count": 1, "distances_Å": {"Hf–Si": 2.676}, "Hirshfeld_charge_e": -0.04}, {"part": "Cl", "count": 3, "distances_Å": {"Hf–Cl": 2.325}, "Hirshfeld_charge_e": -0.18}], "angles_degrees": {"Cl–Hf–Cl": [116], "Cl–Hf–Si": [101, 102]}, "zero_point_energy_eV": 3.138, "atoms_Å": "Hf 0.000 0.000 0.000; C -0.464 3.433 -1.449; Si 0.617 1.923 -1.755; C 2.426 2.402 -1.554; C 0.330 1.296 -3.507; H -1.532 3.193 -1.566; H -0.216 4.233 -2.168; H -0.315 3.834 -0.434; H 2.630 2.785 -0.542; H 3.092 1.543 -1.733; H 2.695 3.193 -2.275; H 0.954 0.415 -3.724; H -0.723 1.012 -3.663; H 0.582 2.079 -4.241; Cl 1.455 -1.697 -0.641; Cl -2.251 -0.352 -0.462; Cl 0.477 1.051 2.018"}}, {"species": "Hf(SiMe3)Cl3⁺", "spin": "doublet", "⟨S²⟩_in_ωB97M-V": 0.75, "starts_relaxed": {"by the learned potential": 20, "by DFT": 2}, "in_ωB97X-D3(BJ)": {"parts": [{"part": "Hf", "count": 1, "Hirshfeld_charge_e": 0.72, "Hirshfeld_spin": 0.44}, {"part": "SiMe3", "count": 1, "distances_Å": {"Hf–Si": 2.873}, "Hirshfeld_charge_e": 0.56, "Hirshfeld_spin": 0.55}, {"part": "Cl", "count": 3, "distances_Å": {"Hf–Cl": 2.29}, "Hirshfeld_charge_e": -0.1, "Hirshfeld_spin": 0.0}], "angles_degrees": {"Cl–Hf–Cl": [118], "Cl–Hf–Si": [98, 99]}, "zero_point_energy_eV": 3.116, "atoms_Å": "Hf 0.000 0.000 0.000; C -0.519 3.361 -1.320; Si 0.676 2.068 -1.877; C 2.457 2.305 -1.451; C 0.280 1.150 -3.431; H -1.565 3.038 -1.425; H -0.376 4.242 -1.976; H -0.332 3.687 -0.286; H 2.595 2.663 -0.420; H 3.051 1.393 -1.609; H 2.857 3.083 -2.129; H 0.909 0.257 -3.563; H -0.782 0.870 -3.492; H 0.493 1.832 -4.276; Cl 1.474 -1.605 -0.704; Cl -2.206 -0.251 -0.564; Cl 0.486 1.119 1.938"}}, {"species": "Hf(SiMe3)Cl3⁻", "spin": "doublet", "⟨S²⟩_in_ωB97M-V": 0.75, "starts_relaxed": {"by the learned potential": 20, "by DFT": 3}, "in_ωB97X-D3(BJ)": {"parts": [{"part": "Hf", "count": 1, "Hirshfeld_charge_e": 0.32, "Hirshfeld_spin": 0.79}, {"part": "SiMe3", "count": 1, "distances_Å": {"Hf–Si": 2.698}, "Hirshfeld_charge_e": -0.38, "Hirshfeld_spin": 0.1}, {"part": "Cl", "count": 2, "distances_Å": {"Hf–Cl": 2.412}, "Hirshfeld_charge_e": -0.3, "Hirshfeld_spin": 0.03}, {"part": "Cl", "count": 1, "distances_Å": {"Hf–Cl": 2.421}, "Hirshfeld_charge_e": -0.34, "Hirshfeld_spin": 0.04}], "angles_degrees": {"Cl–Hf–Cl": [105, 106, 136], "Cl–Hf–Si": [92, 93, 127]}, "zero_point_energy_eV": 3.1, "atoms_Å": "Hf 0.000 0.000 0.000; C -0.255 3.554 -1.519; Si 0.736 1.940 -1.724; C 2.558 2.499 -1.600; C 0.524 1.457 -3.555; H -1.332 3.380 -1.680; H 0.079 4.327 -2.235; H -0.133 3.954 -0.498; H 2.780 2.887 -0.591; H 3.242 1.654 -1.789; H 2.788 3.295 -2.332; H 1.126 0.564 -3.791; H -0.528 1.216 -3.782; H 0.840 2.276 -4.227; Cl 1.331 -1.674 -1.115; Cl -2.206 -0.966 0.249; Cl 0.275 1.449 1.909"}}], "notes_on_the_results": {"doubts": ["The singlet of Hf(SiMe3)Cl2⁻ lies too close to its triplet to be sure of its spin."]}, "run_times": ["ωB97X-D3(BJ) relaxations of a neutral species, with its vibrations, and its single points in four functionals and with spin–orbit coupling, and its ions at that structure, its Hartree–Fock orbitals and its dipole in small fields, in PySCF, 2 runs (16 to 17 atoms): 1,515 to 2,153 s each on 8 vCPUs (AMD EPYC, Intel Xeon).", "search over the ions' shapes, conformers and spins, with the learned potential OrbMol-v2, 4 runs (4 to 17 atoms): 16 to 75 s each on 4 vCPUs (AMD EPYC).", "ωB97X-D3(BJ) relaxations of a cation, with its vibrations, and its single points in four functionals and with spin–orbit coupling, in PySCF, 2 runs (16 to 17 atoms): 932 to 1,722 s each on 8 vCPUs (AMD EPYC, Intel Xeon).", "ωB97X-D3(BJ) relaxations of an anion, with its vibrations, and its single points in four functionals and with spin–orbit coupling, in PySCF, 2 runs (16 to 17 atoms): 2,153 to 2,319 s each on 8 vCPUs (AMD EPYC, Intel Xeon).", "ωB97X-D3(BJ) relaxations of a neutral species, with its vibrations, and its single points in four functionals and with spin–orbit coupling, and its ions at that structure, its Hartree–Fock orbitals and its dipole in small fields, in PySCF, 3 runs (1 to 13 atoms): 20 to 545 s each on 4 vCPUs (AMD EPYC).", "ωB97X-D3(BJ) relaxations of a cation, with its vibrations, and its single points in four functionals and with spin–orbit coupling, in PySCF, 3 runs (1 to 13 atoms): 14 to 374 s each on 4 vCPUs (AMD EPYC).", "ωB97X-D3(BJ) relaxations of an anion, with its vibrations, and its single points in four functionals and with spin–orbit coupling, in PySCF, 3 runs (1 to 13 atoms): 13 to 726 s each on 4 vCPUs (AMD EPYC).", "search over shapes, conformers and spins, with the learned potential OrbMol-v2 (16 atoms): 25 s on 4 vCPUs (AMD EPYC)."]}